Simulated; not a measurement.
{"material": "Pnnm CuSe₂(101) on Fd-3m TiW(100) [bcc (100)]", "family": "joints between two conductors", "design": {"substrate": "TiW", "film": "CuSe2", "fit": 1}, "method": "One abrupt interface between two stoichiometric slabs in vacuum, at 0 K, with the film strained to the substrate. Indices are on the axes of each space group's standard setting. Each crystal was relaxed beforehand in r²SCAN+rVV10 in VASP. The learned potential PET-MAD ranked its faces and endings, and with D3 chose the arrangement, and but for magnetic metals and some other magnets set the film's thinning and inner displacements and each slab's far face, which DFT holds as they are. r²SCAN+rVV10 in our DFT code (PAW, 480 eV, dipole correction) relaxed up to 6 Å on each side of the interface, and the same atoms of each slab alone, for up to three pairs of endings. The values are those of the pair with the highest work of separation less the cost of its two cuts, which is the potential's less what the bare slabs gain in DFT.", "check_against_measurements": {"summary": "The works were compared with published values for 30 pairs. The 6 pairs of solid elements, whose values rest on estimated surface energies, were 0.27 J/m² off (root mean square), but the 24 of a metal on a carbide, nitride or boride, mostly measured as liquid drops and then raised by 28% (the median by which the solid metals' calculated surface energies exceed their liquids' measured surface tensions), were 1.3 J/m² too high on average, and their differences hardly beat predicting none (1.15 against 1.26 J/m²). The work functions of 41 faces, nearly all of elements, were 0.31 eV off, and 0.11 eV too low on average. Works between other compounds, and the distance, are unchecked. About a fifth of the library was added after this comparison: most of its magnets, ordered alloys and semimetals, every crystal of over 24 atoms, and those with Pr, Nd or a noble gas.", "properties": {"work of separation": {"bar": "missed, with an error in a change of 1.18 J/m², against a bar of 0.45 and 1.44 for predicting no change", "least_change_taken_as_resolved": "1.45 J/m²"}, "contact potential": {"bar": "missed, with an error in a change of 0.41 eV, against a bar of 0.30 and 0.82 for predicting no change", "least_change_taken_as_resolved": "0.45 eV"}}}, "warnings": ["TiW is a small ordered cell, which stands for a crystal whose mixed atoms are usually disordered.", "Nothing tests how far the two crystals would react in time, or whether this interface could be grown. Other faces, endings or oxygen contents can give very different values."], "caution": "Some of these results are doubtful; see the notes after them.", "substrate": {"formula": "TiW", "space_group": "Fd-3m", "lattice_lengths_A": [6.341, 6.341, 6.341], "face": "(100)", "cells_in_the_ending": 1, "outer_planes_before_relaxing": "TiW, TiW at 1.6 Å", "on_the_relaxed_bare_face": "each element's outermost atom lies at a depth of 0.0 Å for Ti and 0.2 Å for W", "bare_work_function_eV": 3.83}, "film": {"formula": "CuSe2", "space_group": "Pnnm", "lattice_lengths_A": [5.006, 6.195, 3.737], "face": "(101)", "cells_in_the_ending": 1, "outer_planes_before_relaxing": "Se₂, Cu₂ at 0.6 Å, Se₂ at 1.1 Å, Se₂ at 3.0 Å", "on_the_relaxed_bare_face": "each element's outermost atom lies at a depth of 0.0 Å for Se and 0.7 Å for Cu", "note": "The lattice lengths are the unstrained crystal's, and the bare levels the strained film's.", "bare_work_function_eV": 5.28}, "fit": "1 cell of CuSe₂(101) on 2 of TiW(100), with [10-1] along [001], in 40.2 Å² and 56 atoms; the film is strained by +2.4% and +1.5% in the plane and −2.2% along its normal", "values": {"work_of_separation_J_per_m2": 4.51, "shortest_distance_across_A": 2.5, "contact_potential_eV": 1.45}, "standard_errors": {}, "definitions": {"work_of_separation_J_per_m2": "The energy to part the interface into two relaxed slabs, with the film still strained.", "shortest_distance_across_A": "The shortest distance between an atom of the substrate and one of the film.", "contact_potential_eV": "The film's work function less the substrate's, on the bare faces that join."}, "search": ["the learned potential PET-MAD, with D3's dispersion, relaxed 32 placings, and has a work of separation of 4.95 J/m² for this one", "TiW ends, before relaxing and in one cell of its face, in TiW, TiW at 1.6 Å", "CuSe₂ ends, before relaxing and in one cell of its face, in Se₂, Cu₂ at 0.6 Å, Se₂ at 1.1 Å, Se₂ at 3.0 Å", "TiW's indices are on its ordered cell's axes, and its (100) is the (100) face of its parent bcc"], "other_endings": [], "bonding": "shortest distance across 2.50 Å (Se–Ti, the film's atom first); contacts within 1.17 times their covalent radii and 0.7 Å of both atoms' shortest: Se–Ti 17.4 per nm² at 2.50–2.78 Å, Se–W 17.4 per nm² at 2.57–2.79 Å", "structure": {"cell_A": [[4.484, 4.484, 0.0], [-4.484, 4.484, 0.0], [0.0, 0.0, 38.4]], "symbols": "Ti W Ti W Ti W Ti W Ti W Ti W Ti W Ti W Ti W Ti W Ti W Ti W Ti W Ti W Ti W Ti W Se Se Cu Cu Se Se Se Se Cu Cu Se Se Se Se Cu Cu Se Se Se Se Cu Cu Se Se", "substrate_atoms": 32, "positions_from_the_learned_potential_A": [[-2.24, 4.48, 7.68], [-0.0, 2.24, 7.92], [-2.24, 6.72, 9.25], [0.0, 8.97, 9.27], [-0.0, 2.24, 10.84], [-2.24, 4.48, 10.88], [0.0, 0.0, 12.45], [2.24, 2.24, 12.45], [-2.24, 4.49, 14.02], [0.0, 2.24, 14.03], [-2.23, 6.73, 15.64], [-4.48, 4.49, 15.61], [-0.0, 2.25, 17.16], [-2.24, 4.49, 17.19], [-0.09, 0.1, 18.91], [2.26, 2.28, 18.67], [2.25, 4.48, 7.68], [-0.0, 6.73, 7.92], [2.24, 6.72, 9.25], [0.0, 4.48, 9.27], [-0.0, 6.73, 10.84], [2.24, 4.48, 10.88], [-0.0, 4.48, 12.45], [2.24, 6.73, 12.45], [2.24, 4.49, 14.02], [0.0, 6.73, 14.02], [2.23, 6.74, 15.64], [-0.01, 4.5, 15.61], [0.0, 6.74, 17.19], [2.24, 4.49, 17.17], [0.09, 4.41, 18.9], [2.23, 6.71, 18.68], [1.78, 2.85, 30.72], [-1.64, 1.79, 30.72], [0.78, 5.05, 29.98], [0.56, 0.78, 29.98], [-0.54, 7.39, 29.76], [-1.59, 3.95, 29.76], [0.21, 1.29, 27.64], [1.28, 4.7, 27.64], [-0.99, 3.59, 27.28], [-0.9, 7.99, 27.28], [-2.14, 5.8, 26.66], [1.31, 6.83, 26.67], [3.09, 4.1, 24.44], [-0.39, 3.08, 24.43], [1.79, 6.5, 24.34], [-2.49, 6.31, 24.34], [-3.66, 4.21, 23.5], [-0.28, 5.3, 23.5], [1.21, 3.22, 20.79], [3.2, 5.7, 20.8], [1.85, 4.77, 22.49], [0.3, 1.85, 22.47], [-0.0, 6.74, 19.99], [-2.24, 4.49, 19.97]], "relaxed_positions_A": [[-2.24, 4.48, 7.68], [-0.0, 2.24, 7.92], [-2.24, 6.72, 9.25], [0.0, 8.97, 9.27], [-0.0, 2.24, 10.84], [-2.24, 4.48, 10.88], [0.0, 0.0, 12.45], [2.24, 2.24, 12.45], [-2.24, 4.48, 14.04], [-0.0, 2.24, 14.03], [-2.23, 6.72, 15.64], [-4.47, 4.48, 15.62], [-0.0, 2.24, 17.17], [-2.25, 4.48, 17.19], [-0.13, 0.12, 18.98], [2.24, 2.28, 18.67], [2.25, 4.48, 7.68], [-0.0, 6.73, 7.92], [2.24, 6.72, 9.25], [0.0, 4.48, 9.27], [-0.0, 6.73, 10.84], [2.24, 4.48, 10.88], [0.0, 4.48, 12.45], [2.24, 6.73, 12.45], [2.24, 4.48, 14.04], [-0.0, 6.73, 14.03], [2.23, 6.73, 15.64], [-0.02, 4.49, 15.62], [-0.0, 6.72, 17.22], [2.24, 4.48, 17.17], [0.11, 4.36, 18.97], [2.25, 6.69, 18.67], [1.81, 2.88, 30.8], [-1.61, 1.81, 30.8], [0.81, 5.07, 30.05], [0.59, 0.81, 30.05], [-0.51, 7.42, 29.83], [-1.56, 3.98, 29.83], [0.24, 1.32, 27.71], [1.31, 4.72, 27.71], [-0.96, 3.61, 27.35], [-0.87, 8.02, 27.35], [-2.11, 5.83, 26.74], [1.34, 6.86, 26.74], [3.12, 4.13, 24.56], [-0.36, 3.12, 24.54], [1.81, 6.46, 24.4], [-2.51, 6.32, 24.4], [-3.65, 4.23, 23.57], [-0.27, 5.32, 23.57], [1.25, 3.19, 20.86], [3.17, 5.73, 20.87], [1.86, 4.73, 22.56], [0.27, 1.87, 22.53], [-0.0, 6.73, 20.0], [-2.24, 4.48, 19.97]], "largest_force_eV_per_A": 0.029}, "notes_on_the_results": {"warnings": ["The joined cell has rearranged, moving an atom of Cu in CuSe₂ by 1.9 Å, and another search could end elsewhere.", "The crystals have begun to react or mix, and the values include that. These atoms have lost at least half of their shortest bonds to their own crystal, and are bonded to the other: 3 Se of CuSe₂ (from Cu to Ti) and 1 Se of CuSe₂ (from Se to Ti).", "In the joined cell, through much of the slab of CuSe₂, some distances between neighbours have changed by about 0.5 Å beyond any strain, so it may no longer have the structure that is named."]}, "run_times": ["structure search with the learned potential PET-MAD and D3 (56 atoms): 139 s on 16 vCPUs (AMD EPYC).", "r²SCAN+rVV10 relaxation of a slab in our DFT code, 3 runs (24 to 56 atoms): 62 to 440 s each on 16 vCPUs (Intel Xeon).", "r²SCAN+rVV10 single point of a slab in our DFT code, 3 runs (24 to 56 atoms): 46 to 224 s each on 16 vCPUs (Intel Xeon)."]}